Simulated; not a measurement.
{"formula": "ZrPt5Ga", "space_group": "P4/mmm", "property": "optical response and colour of a metal", "method": {"name": "r²SCAN", "program": "dft", "known_error": "In our tests on 21 metals, its reflectance near 633 nm missed the measured one by 4 percentage points in the median, but by 19 to 28 in copper, TiN and AuAl₂, and in an earlier test by 38 in VN."}, "notes": ["The spectrum is that of independent particles, without local fields or spin–orbit coupling. The free electrons' damping isn't calculated, but taken as 0.1 eV. The transitions between bands are smeared by 0.1 eV, and their lifetimes, which would smooth peaks and dips, are left out.", "A reflectance is a flat surface's at normal incidence, and the colour is that of its mirror reflection in daylight. They and ε are means over polarisations. The film is free-standing and has that mean ε, and the sunlight is AM1.5G. The sphere is far smaller than the wavelength, and a value for a range is a mean over photon energy.", "The lowest plasmon is taken as the first energy at which ε₁ rises through zero with an ε₂ under 2, or under 5 if that zero is sharp. The strongest peak of energy loss can lie far higher. Over 8 eV ε₁ often grazes zero, so the plasmon can be many eV wide, and another zero could have counted. Its energy hasn't been tested against measurement."], "structure": {"cell": {"a": 4.005, "c": 7.139}, "sites": [["Zr", "1a", 0, 0, 0], ["Pt", "1c", 0.5, 0.5, 0], ["Pt", "4i", 0, 0.5, 0.2808], ["Ga", "1d", 0.5, 0.5, 0.5]], "relaxed_in": "r²SCAN", "starting_structure": "a calculated one from the Alexandria database"}, "values": {"unscreened_plasma_energy_of_free_electrons_eV": 4.38, "least_unscreened_plasma_energy_over_polarisations_eV": 3.31, "polarisation_of_plasmon_and_onset": "across c", "lowest_plasmon_eV": 12.93, "interband_onset_eV": null, "reflectance_percent": {"450 nm": 65, "550 nm": 62, "633 nm": 59, "650 nm": 58}, "permittivity_at_633_nm": {"ε1": 26, "ε2": 37}, "interband_ε2": {"0.5 eV": 4.8, "0.75 eV": 8.7, "1 eV": 13, "1.25 eV": 15, "1.5 eV": 16, "2 eV": 39, "3 eV": 24, "5 eV": 9.6}, "colour_CIELAB": {"L*": 82, "a*": 0, "b*": -3, "C*": 3}, "sunlight_absorbed_by_an_opaque_piece_percent": 44, "daylight_through_a_10_nm_film_percent": 10, "width_of_hyperbolic_range_eV": 0.0, "absorption_of_a_small_sphere_in_water_um2_per_um3": {"400 to 700 nm": 7.0, "700 to 1350 nm": 2.9}, "mean_interband_ε2_from_800_to_2500_nm": 12}, "ground_state": {"method": "r²SCAN", "program": "dft", "energy_above_hull_meV_per_atom": 0, "magnetic_order": "none"}, "notes_on_the_results": {"notes": ["The free electrons' plasma energy is 4.38 eV (4.8 across c and 3.3 along c). The plasmon is given for light polarised across c, where the crystal conducts best. That polarisation's ε₁ first rises through zero at 0.82 eV, but with an ε₂ of 10 that is too damped to count as a plasmon. The lowest zero that is sharp, or has little loss, is the plasmon at 12.93 eV.", "Up to 8 eV, the mean ε₂ of the transitions between bands has a local peak of 42 at 2.2 eV. For light polarised across c, the ε₂ of the transitions between bands is already over 1 at 0.3 eV, the lowest energy that is looked at, so no onset is given. A clear window, in which it stays under 1 just above the plasmon, is looked for only where the plasmon lies under 5 eV.", "At 633 nm, depending on the polarisation, it reflects 56% across c and 64% along c, a contrast of 7 points by the unrounded values.", "Between 0.5 and 5 eV, a small sphere of it in water absorbs with its most prominent peak at 0.79 eV, where its cross-section for each volume is 6.5 μm² per μm³ and ε is −3.3 + 9.8i for the polarisation that absorbs most. By 5 eV that cross-section has risen further, to 56. The sphere's plasmon needs ε₁ near −3.5 and a small ε₂.", "From 2.24 eV to 2.77 eV, ε₁ is negative for one polarisation and positive for another, and that is the widest of several such stretches. But to count as hyperbolic it has to be larger in size than ε₂ in both, and no such range is 0.05 eV wide. Within that stretch it comes nearest at 2.62 eV, where ε is 10 + 36i across c and −10 + 35i along c."]}, "run_times": {"this_property": ["r²SCAN single point with independent-particle optics (7 atoms, 512 k-points, 123 bands, k·p interpolation between the k-points): 98 s on 4 vCPUs (Intel Xeon)."]}}